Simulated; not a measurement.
{"formula": "Ti3Pt", "space_group": "Pm-3n", "property": "a calculation that gave no result", "of": {"calculation": "small strains"}, "method": {"name": "small strains, for the crystal as relaxed in r²SCAN", "program": "The DFT code for the ground state"}, "caution": "The crystal's structure or ground state is in some doubt; see the notes after the results.", "structure": {"cell": {"a": 5.034}, "sites": [["Ti", "6c", 0.25, 0, 0.5], ["Pt", "2a", 0, 0, 0]], "relaxed_in": "r²SCAN", "starting_structure": "a measured one from the Crystallography Open Database"}, "ground_state": {"method": "r²SCAN", "program": "dft", "energy_above_hull_meV_per_atom": 0, "magnetic_order": "ferrimagnetic", "kind_of_order_is_decided_in_this_method": false}, "notes_on_the_results": {"notes": ["A strained cell's electrons did not reach self-consistency.", "The remaining notes are on the crystal's structure and ground state.", "The magnetic order is undecided, since the lowest states are too close to rank with confidence. DFT often gives a metal weak moments that the real one lacks, so this one's may not be real."]}, "run_times": {"this_calculation": ["r²SCAN relaxation in a fixed cell for the elastic constants, 2 runs (8 atoms, 14×14×14 k-mesh, spin-polarised, 4 steps): 3.8 to 6.0 min each on 16 vCPUs (AMD EPYC).", "r²SCAN relaxation in a fixed cell for the elastic constants, with its SCF unconverged, 7 runs (8 atoms, 14×14×14 k-mesh, spin-polarised): 3.9 to 15 min each on 16 vCPUs, summing to 53 min.", "Together these used 17 vCPU-hours."]}}